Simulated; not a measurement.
{"material": "amorphous Hf₂Nb₂O₉ on 4H-SiC", "family": "amorphous insulators on GaN and silicon carbide", "design": {"channel": "4H-SiC", "host": "Hf", "guest": "Nb", "share": 0.5, "nitrogen": 0}, "what": "one periodic stack of amorphous Hf₂Nb₂O₉ and 4H-SiC(0001), with two interfaces", "formula": "Hf14Nb14C120H24O75Si120", "method": "Quenched from the melt with the learned potential PET-MAD, and partly relaxed in r²SCAN with the channel's inner planes held. The barriers use this stack's line-up, HSE06 edges for the channel, and dielectric-dependent PBE0 edges for the vibrating glass. The channel is two mirrored halves, whose backs are capped with hydrogen and face each other across a gap.", "check_against_measurements": {"summary": "Barriers for holes were compared with 18 photoemission values from three groups, mostly of simple oxides on GaN. A change of insulator within one group's values was 0.63 eV off, against 1.03 eV for predicting no change, but among the metal oxides alone it was hardly better than predicting no change. Barriers for electrons failed the same check (1.6 eV off, no better than no change), and oxynitrides, the interface's own dipole and the other properties are unchecked.", "properties": {"barrier for holes": {"bar": "missed, with an error in a change of 0.63 eV, where 0.5 was allowed and predicting no change gives 1.03", "least_change_taken_as_resolved": "0.65 eV"}}, "failed": {"barrier for electrons": "an error in a change of 1.63 eV, against a bar of 0.50 and 1.60 for predicting no change"}}, "known_limit": "Against 12 measured cases on GaN and SiC, ten of this method's conduction edges were within about 0.8 eV, as often high as low. MgO's was about 3 eV too low, and that of an oxide of Al and Ti 1.5 eV too high. So a change in the barrier for electrons between insulators was no better than predicting none.", "caveats": ["By our own rule, a cell is partly crystallised if its cations' strongest Bragg peak is over half a perfect crystal's. Glassy ones have 0.15 to 0.4 of it, and some lie between.", "The hybrid's gaps of these glasses can miss those of real films by about 2 eV either way. Silica's is 9.9 eV against a measured 8.9 (Afanas'ev and Stesmans, 2000), and MgO's barriers on GaN are 2.3 eV for holes and 0.1 for electrons, against a measured 1.2 and 2.8 (Supardan and colleagues, 2019)."], "against_photoemission": "This very pair wasn't compared. In the check's Al₂Hf₂O₇ on 4H-SiC, the insulator's conduction edge over the channel's valence edge is 0.24 eV below one group's measured value, and the barrier for holes is 1.01 eV above one group's measured value. In the check's HfO₂ on 4H-SiC, the insulator's conduction edge over the channel's valence edge is 0.23 eV above one group's measured value, and the barrier for holes is 0.57 eV above one group's measured value. This design may miss by another amount.", "quench_ps": 14.1, "partly_crystallised": false, "strongest_bragg_peak_of_the_cations": 0.375, "barriers_ev": {"electrons": 0.017, "holes": 2.33}, "r2scan_gap_at_one_k_point_ev": 2.221, "largest_force_left_ev_angstrom": 0.085, "structure_from_learned_potential": {"lattice_angstrom": [[9.228, 5.328, 0.0], [-9.228, 5.328, 0.0], [0.0, 0.0, 46.157]], "sites_fractional": [["Si", 0.9979, 0.5019, 0.5955], ["Si", 0.1666, 0.8343, 0.5944], ["Si", 0.0006, 0.0036, 0.5924], ["Si", 0.1623, 0.333, 0.5962], ["Si", 0.337, 0.6719, 0.594], ["Si", 0.3318, 0.1708, 0.5928], ["Si", 0.4993, 0.4992, 0.5938], ["Si", 0.6691, 0.8375, 0.5934], ["Si", 0.5003, 0.0059, 0.5925], ["Si", 0.6665, 0.3361, 0.5915], ["Si", 0.8364, 0.6716, 0.5948], ["Si", 0.8286, 0.1693, 0.5944], ["C", 0.167, 0.6673, 0.581], ["C", 0.3311, 0.002, 0.5802], ["C", 0.1665, 0.1714, 0.5798], ["C", 0.3316, 0.5007, 0.5815], ["C", 0.502, 0.8379, 0.5799], ["C", 0.4992, 0.3354, 0.5792], ["C", 0.6671, 0.668, 0.5808], ["C", 0.8325, 0.004, 0.5798], ["C", 0.6658, 0.169, 0.5789], ["C", 0.8346, 0.5045, 0.5803], ["C", 0.0016, 0.8353, 0.58], ["C", 0.9982, 0.3353, 0.5814], ["Si", 0.1664, 0.6664, 0.5397], ["Si", 0.3324, 0.0, 0.5392], ["Si", 0.1666, 0.168, 0.5392], ["Si", 0.3324, 0.4997, 0.5399], ["Si", 0.5004, 0.834, 0.5391], ["Si", 0.4997, 0.3338, 0.5388], ["Si", 0.6669, 0.6667, 0.5396], ["Si", 0.8329, 0.0009, 0.5392], ["Si", 0.6668, 0.1668, 0.5387], ["Si", 0.8341, 0.5013, 0.5394], ["Si", 0.0003, 0.8332, 0.5393], ["Si", 0.9999, 0.3338, 0.54], ["C", 0.1667, 0.5, 0.5256], ["C", 0.3333, 0.8333, 0.5256], ["C", 0.1667, 1.0, 0.5256], ["C", 0.3333, 0.3333, 0.5256], ["C", 0.5, 0.6667, 0.5256], ["C", 0.5, 0.1667, 0.5256], ["C", 0.6667, 0.5, 0.5256], ["C", 0.8333, 0.8333, 0.5256], ["C", 0.6667, 1.0, 0.5256], ["C", 0.8333, 0.3333, 0.5256], ["C", 0.0, 0.6667, 0.5256], ["C", 0.0, 0.1667, 0.5256], ["Si", 0.1667, 0.5, 0.4846], ["Si", 0.3333, 0.8333, 0.4846], ["Si", 0.1667, 1.0, 0.4846], ["Si", 0.3333, 0.3333, 0.4846], ["Si", 0.5, 0.6667, 0.4846], ["Si", 0.5, 0.1667, 0.4846], ["Si", 0.6667, 0.5, 0.4846], ["Si", 0.8333, 0.8333, 0.4846], ["Si", 0.6667, 1.0, 0.4846], ["Si", 0.8333, 0.3333, 0.4846], ["Si", 0.0, 0.6667, 0.4846], ["Si", 0.0, 0.1667, 0.4846], ["C", 0.1667, 0.6667, 0.471], ["C", 0.3333, 0.0, 0.471], ["C", 0.1667, 0.1667, 0.471], ["C", 0.3333, 0.5, 0.471], ["C", 0.5, 0.8333, 0.471], ["C", 0.5, 0.3333, 0.471], ["C", 0.6667, 0.6667, 0.471], ["C", 0.8333, 0.0, 0.471], ["C", 0.6667, 0.1667, 0.471], ["C", 0.8333, 0.5, 0.471], ["C", 0.0, 0.8333, 0.471], ["C", 0.0, 0.3333, 0.471], ["Si", 0.1667, 0.6667, 0.4301], ["Si", 0.3333, 0.0, 0.4301], ["Si", 0.1667, 0.1667, 0.4301], ["Si", 0.3333, 0.5, 0.4301], ["Si", 0.5, 0.8333, 0.4301], ["Si", 0.5, 0.3333, 0.4301], ["Si", 0.6667, 0.6667, 0.4301], ["Si", 0.8333, 0.0, 0.4301], ["Si", 0.6667, 0.1667, 0.4301], ["Si", 0.8333, 0.5, 0.4301], ["Si", 0.0, 0.8333, 0.4301], ["Si", 0.0, 0.3333, 0.4301], ["C", 1.0, 0.5, 0.4165], ["C", 0.1667, 0.8333, 0.4165], ["C", 0.0, 0.0, 0.4165], ["C", 0.1667, 0.3333, 0.4165], ["C", 0.3333, 0.6667, 0.4165], ["C", 0.3333, 0.1667, 0.4165], ["C", 0.5, 0.5, 0.4165], ["C", 0.6667, 0.8333, 0.4165], ["C", 0.5, 1.0, 0.4165], ["C", 0.6667, 0.3333, 0.4165], ["C", 0.8333, 0.6667, 0.4165], ["C", 0.8333, 0.1667, 0.4165], ["Si", 1.0, 0.5, 0.3755], ["Si", 0.1667, 0.8333, 0.3755], ["Si", 0.0, 0.0, 0.3755], ["Si", 0.1667, 0.3333, 0.3755], ["Si", 0.3333, 0.6667, 0.3755], ["Si", 0.3333, 0.1667, 0.3755], ["Si", 0.5, 0.5, 0.3755], ["Si", 0.6667, 0.8333, 0.3755], ["Si", 0.5, 1.0, 0.3755], ["Si", 0.6667, 0.3333, 0.3755], ["Si", 0.8333, 0.6667, 0.3755], ["Si", 0.8333, 0.1667, 0.3755], ["C", 0.1667, 0.6667, 0.3619], ["C", 0.3333, 0.0, 0.3619], ["C", 0.1667, 0.1667, 0.3619], ["C", 0.3333, 0.5, 0.3619], ["C", 0.5, 0.8333, 0.3619], ["C", 0.5, 0.3333, 0.3619], ["C", 0.6667, 0.6667, 0.3619], ["C", 0.8333, 0.0, 0.3619], ["C", 0.6667, 0.1667, 0.3619], ["C", 0.8333, 0.5, 0.3619], ["C", 0.0, 0.8333, 0.3619], ["C", 0.0, 0.3333, 0.3619], ["H", 0.1667, 0.6667, 0.3387], ["H", 0.3333, 0.0, 0.3387], ["H", 0.1667, 0.1667, 0.3387], ["H", 0.3333, 0.5, 0.3387], ["H", 0.5, 0.8333, 0.3387], ["H", 0.5, 0.3333, 0.3387], ["H", 0.6667, 0.6667, 0.3387], ["H", 0.8333, 0.0, 0.3387], ["H", 0.6667, 0.1667, 0.3387], ["H", 0.8333, 0.5, 0.3387], ["H", 0.0, 0.8333, 0.3387], ["H", 0.0, 0.3333, 0.3387], ["Si", 0.001, 0.5039, 0.0003], ["Si", 0.169, 0.8382, 0.0001], ["Si", 0.9996, 0.0037, 0.0003], ["Si", 0.1687, 0.3365, 0.9998], ["Si", 0.3362, 0.6706, 0.9993], ["Si", 0.3338, 0.1689, 0.0014], ["Si", 0.5048, 0.5005, 0.9983], ["Si", 0.6701, 0.8392, 0.9999], ["Si", 0.4988, 0.0065, 0.9985], ["Si", 0.6699, 0.3387, 0.0002], ["Si", 0.8361, 0.6704, 0.9988], ["Si", 0.8356, 0.1701, 0.0009], ["C", 0.1691, 0.6706, 0.0134], ["C", 0.3341, 0.0025, 0.0142], ["C", 0.1667, 0.1696, 0.0134], ["C", 0.3376, 0.5032, 0.0126], ["C", 0.5016, 0.8388, 0.0121], ["C", 0.5016, 0.3353, 0.0139], ["C", 0.6687, 0.6701, 0.0124], ["C", 0.8348, 0.0034, 0.0144], ["C", 0.6674, 0.1696, 0.0129], ["C", 0.8359, 0.505, 0.0136], ["C", 0.001, 0.8367, 0.0133], ["C", 0.002, 0.337, 0.0138], ["Si", 0.1671, 0.6674, 0.0543], ["Si", 0.3336, 0.0002, 0.0547], ["Si", 0.1664, 0.1672, 0.0545], ["Si", 0.3344, 0.5006, 0.054], ["Si", 0.5001, 0.8344, 0.0539], ["Si", 0.5003, 0.3339, 0.0545], ["Si", 0.667, 0.6671, 0.0539], ["Si", 0.8336, 0.0003, 0.0548], ["Si", 0.6663, 0.1669, 0.0542], ["Si", 0.8338, 0.5011, 0.0544], ["Si", 0.9999, 0.8336, 0.0543], ["Si", 0.0004, 0.334, 0.0546], ["C", 0.1667, 0.5, 0.0681], ["C", 0.3333, 0.8333, 0.0681], ["C", 0.1667, 1.0, 0.0681], ["C", 0.3333, 0.3333, 0.0681], ["C", 0.5, 0.6667, 0.0681], ["C", 0.5, 0.1667, 0.0681], ["C", 0.6667, 0.5, 0.0681], ["C", 0.8333, 0.8333, 0.0681], ["C", 0.6667, 1.0, 0.0681], ["C", 0.8333, 0.3333, 0.0681], ["C", 0.0, 0.6667, 0.0681], ["C", 0.0, 0.1667, 0.0681], ["Si", 0.1667, 0.5, 0.1091], ["Si", 0.3333, 0.8333, 0.1091], ["Si", 0.1667, 1.0, 0.1091], ["Si", 0.3333, 0.3333, 0.1091], ["Si", 0.5, 0.6667, 0.1091], ["Si", 0.5, 0.1667, 0.1091], ["Si", 0.6667, 0.5, 0.1091], ["Si", 0.8333, 0.8333, 0.1091], ["Si", 0.6667, 1.0, 0.1091], ["Si", 0.8333, 0.3333, 0.1091], ["Si", 0.0, 0.6667, 0.1091], ["Si", 0.0, 0.1667, 0.1091], ["C", 0.1667, 0.6667, 0.1228], ["C", 0.3333, 0.0, 0.1228], ["C", 0.1667, 0.1667, 0.1228], ["C", 0.3333, 0.5, 0.1228], ["C", 0.5, 0.8333, 0.1228], ["C", 0.5, 0.3333, 0.1228], ["C", 0.6667, 0.6667, 0.1228], ["C", 0.8333, 0.0, 0.1228], ["C", 0.6667, 0.1667, 0.1228], ["C", 0.8333, 0.5, 0.1228], ["C", 0.0, 0.8333, 0.1228], ["C", 0.0, 0.3333, 0.1228], ["Si", 0.1667, 0.6667, 0.1637], ["Si", 0.3333, 0.0, 0.1637], ["Si", 0.1667, 0.1667, 0.1637], ["Si", 0.3333, 0.5, 0.1637], ["Si", 0.5, 0.8333, 0.1637], ["Si", 0.5, 0.3333, 0.1637], ["Si", 0.6667, 0.6667, 0.1637], ["Si", 0.8333, 0.0, 0.1637], ["Si", 0.6667, 0.1667, 0.1637], ["Si", 0.8333, 0.5, 0.1637], ["Si", 0.0, 0.8333, 0.1637], ["Si", 0.0, 0.3333, 0.1637], ["C", 1.0, 0.5, 0.1772], ["C", 0.1667, 0.8333, 0.1772], ["C", 0.0, 0.0, 0.1772], ["C", 0.1667, 0.3333, 0.1772], ["C", 0.3333, 0.6667, 0.1772], ["C", 0.3333, 0.1667, 0.1772], ["C", 0.5, 0.5, 0.1772], ["C", 0.6667, 0.8333, 0.1772], ["C", 0.5, 1.0, 0.1772], ["C", 0.6667, 0.3333, 0.1772], ["C", 0.8333, 0.6667, 0.1772], ["C", 0.8333, 0.1667, 0.1772], ["Si", 1.0, 0.5, 0.2182], ["Si", 0.1667, 0.8333, 0.2182], ["Si", 0.0, 0.0, 0.2182], ["Si", 0.1667, 0.3333, 0.2182], ["Si", 0.3333, 0.6667, 0.2182], ["Si", 0.3333, 0.1667, 0.2182], ["Si", 0.5, 0.5, 0.2182], ["Si", 0.6667, 0.8333, 0.2182], ["Si", 0.5, 1.0, 0.2182], ["Si", 0.6667, 0.3333, 0.2182], ["Si", 0.8333, 0.6667, 0.2182], ["Si", 0.8333, 0.1667, 0.2182], ["C", 0.1667, 0.6667, 0.2319], ["C", 0.3333, 0.0, 0.2319], ["C", 0.1667, 0.1667, 0.2319], ["C", 0.3333, 0.5, 0.2319], ["C", 0.5, 0.8333, 0.2319], ["C", 0.5, 0.3333, 0.2319], ["C", 0.6667, 0.6667, 0.2319], ["C", 0.8333, 0.0, 0.2319], ["C", 0.6667, 0.1667, 0.2319], ["C", 0.8333, 0.5, 0.2319], ["C", 0.0, 0.8333, 0.2319], ["C", 0.0, 0.3333, 0.2319], ["H", 0.1667, 0.6667, 0.255], ["H", 0.3333, 0.0, 0.255], ["H", 0.1667, 0.1667, 0.255], ["H", 0.3333, 0.5, 0.255], ["H", 0.5, 0.8333, 0.255], ["H", 0.5, 0.3333, 0.255], ["H", 0.6667, 0.6667, 0.255], ["H", 0.8333, 0.0, 0.255], ["H", 0.6667, 0.1667, 0.255], ["H", 0.8333, 0.5, 0.255], ["H", 0.0, 0.8333, 0.255], ["H", 0.0, 0.3333, 0.255], ["O", 0.8131, 0.301, 0.6768], ["Nb", 0.0582, 0.0889, 0.8434], ["Hf", 0.1647, 0.5027, 0.9437], ["O", 0.6782, 0.3555, 0.9653], ["O", 0.962, 0.5931, 0.7579], ["O", 0.6753, 0.8324, 0.6292], ["Nb", 0.7539, 0.2092, 0.8379], ["O", 0.8023, 0.4781, 0.9112], ["O", 0.3852, 0.9396, 0.903], ["O", 0.7832, 0.6212, 0.8598], ["O", 0.5316, 0.7727, 0.7912], ["O", 0.1729, 0.8241, 0.6302], ["O", 0.4932, 0.492, 0.6297], ["O", 0.0827, 0.6964, 0.8553], ["Nb", 0.8276, 0.6098, 0.7341], ["O", 0.1678, 0.3449, 0.9642], ["O", 0.9464, 0.2035, 0.9111], ["O", 0.8652, 0.8925, 0.9149], ["Nb", 0.3672, 0.3044, 0.6618], ["O", 0.0928, 0.1429, 0.8036], ["Hf", 0.8614, 0.8971, 0.6591], ["O", 0.4324, 0.7542, 0.6827], ["Hf", 0.5458, 0.9541, 0.8762], ["O", 0.6936, 0.7331, 0.6799], ["O", 0.8465, 0.677, 0.9629], ["O", 0.8136, 0.1758, 0.6298], ["O", 0.0175, 0.8612, 0.6767], ["O", 0.017, 0.8165, 0.7307], ["Hf", 0.7347, 0.7611, 0.8816], ["O", 0.5735, 0.7845, 0.8708], ["O", 0.6725, 0.4446, 0.7506], ["O", 0.6682, 0.9932, 0.9132], ["O", 0.9948, 0.0038, 0.6268], ["O", 0.0219, 0.7421, 0.9034], ["O", 0.0973, 0.3999, 0.6953], ["O", 0.1681, 0.851, 0.9645], ["O", 0.1669, 0.676, 0.6771], ["O", 0.1966, 0.0047, 0.9158], ["O", 0.5871, 0.8969, 0.7344], ["O", 0.1444, 0.4987, 0.9001], ["Hf", 0.5797, 0.2545, 0.7714], ["Hf", 0.2654, 0.5854, 0.7047], ["O", 0.33, 0.1607, 0.966], ["Nb", 0.0303, 0.3197, 0.8809], ["O", 0.911, 0.0779, 0.6785], ["Hf", 0.2054, 0.8817, 0.8766], ["Nb", 0.6384, 0.4534, 0.9336], ["O", 0.1499, 0.3247, 0.6319], ["O", 0.546, 0.0266, 0.6799], ["O", 0.1184, 0.1067, 0.7377], ["O", 0.3781, 0.4787, 0.6793], ["Nb", 0.6441, 0.2045, 0.658], ["O", 0.8372, 0.1614, 0.9655], ["Nb", 0.1477, 0.9854, 0.7078], ["Hf", 0.3469, 0.8536, 0.6571], ["O", 0.8921, 0.9266, 0.8544], ["Nb", 0.3809, 0.0777, 0.9353], ["O", 0.3336, 0.1868, 0.628], ["Hf", 0.985, 0.2721, 0.6631], ["Hf", 0.1506, 0.7775, 0.7609], ["O", 0.8544, 0.5746, 0.6956], ["Nb", 0.1927, 0.0995, 0.7737], ["O", 0.4761, 0.0275, 0.7875], ["Hf", 0.5218, 0.6631, 0.657], ["O", 0.6856, 0.8631, 0.9644], ["O", 0.7341, 0.7225, 0.7461], ["O", 0.2186, 0.1688, 0.684], ["O", 0.4051, 0.5825, 0.7367], ["O", 0.0099, 0.5057, 0.9647], ["O", 0.363, 0.6961, 0.6294], ["O", 0.2961, 0.9601, 0.6889], ["Nb", 0.4355, 0.8704, 0.8086], ["O", 0.2795, 0.7505, 0.7324], ["O", 0.6407, 0.1761, 0.8701], ["O", 0.6417, 0.0072, 0.8318], ["O", 0.3704, 0.8848, 0.8482], ["O", 0.2545, 0.7425, 0.7945], ["O", 0.929, 0.1967, 0.8441], ["O", 0.4977, 0.0157, 0.6281], ["O", 0.9075, 0.3995, 0.862], ["Nb", 0.5666, 0.7364, 0.7523], ["O", 0.3879, 0.2388, 0.7788], ["O", 0.3265, 0.6632, 0.9637], ["O", 0.717, 0.2903, 0.8057], ["O", 0.637, 0.5993, 0.9106], ["O", 0.1599, 0.2586, 0.8685], ["O", 0.1273, 0.9169, 0.7882], ["O", 0.5837, 0.1624, 0.736], ["O", 0.6642, 0.329, 0.6265], ["O", 0.5199, 0.2803, 0.6744], ["Hf", 0.0081, 0.8463, 0.9395], ["O", 0.9882, 0.9997, 0.9643], ["O", 0.4836, 0.0212, 0.963], ["Nb", 0.8065, 0.0139, 0.9382], ["Nb", 0.9108, 0.5747, 0.876], ["O", 0.8532, 0.6854, 0.6304], ["O", 0.188, 0.0254, 0.8522], ["O", 0.5229, 0.4916, 0.9633], ["Hf", 0.9843, 0.6528, 0.6599], ["Hf", 0.4535, 0.972, 0.7206], ["O", 0.4985, 0.2611, 0.9187], ["O", 0.99, 0.5064, 0.6311], ["O", 0.2824, 0.9964, 0.7414]]}, "structure_after_r2scan": {"lattice_angstrom": [[9.228, 5.328, 0.0], [-9.228, 5.328, 0.0], [0.0, 0.0, 46.157]], "sites_fractional": [["Si", 0.9965, 0.4977, 0.5949], ["Si", 0.1656, 0.8304, 0.5943], ["Si", 0.9996, 0.0002, 0.5926], ["Si", 0.1608, 0.329, 0.596], ["Si", 0.3361, 0.6676, 0.5937], ["Si", 0.3306, 0.1672, 0.5926], ["Si", 0.4983, 0.4952, 0.5937], ["Si", 0.6679, 0.8334, 0.5935], ["Si", 0.499, 0.0022, 0.5923], ["Si", 0.6654, 0.3324, 0.5919], ["Si", 0.8356, 0.6683, 0.5948], ["Si", 0.8272, 0.1648, 0.5941], ["C", 0.1663, 0.6641, 0.5809], ["C", 0.3301, 0.9988, 0.5803], ["C", 0.1653, 0.1678, 0.5799], ["C", 0.3307, 0.4971, 0.5816], ["C", 0.5013, 0.8348, 0.58], ["C", 0.4986, 0.332, 0.5794], ["C", 0.6661, 0.6648, 0.581], ["C", 0.8316, 0.0003, 0.58], ["C", 0.6648, 0.166, 0.579], ["C", 0.8329, 0.5012, 0.5804], ["C", 0.0009, 0.8327, 0.5802], ["C", 0.9969, 0.3316, 0.5813], ["Si", 0.1664, 0.6658, 0.5396], ["Si", 0.3321, 0.9995, 0.5392], ["Si", 0.1663, 0.1673, 0.5392], ["Si", 0.3322, 0.4989, 0.5398], ["Si", 0.5006, 0.8337, 0.5391], ["Si", 0.4997, 0.3333, 0.5388], ["Si", 0.6668, 0.6661, 0.5396], ["Si", 0.8327, 0.0002, 0.5392], ["Si", 0.6666, 0.1663, 0.5387], ["Si", 0.8335, 0.5006, 0.5394], ["Si", 0.0004, 0.8329, 0.5394], ["Si", 0.9996, 0.333, 0.5399], ["C", 0.1667, 0.5, 0.5256], ["C", 0.3333, 0.8333, 0.5256], ["C", 0.1667, 1.0, 0.5256], ["C", 0.3333, 0.3333, 0.5256], ["C", 0.5, 0.6667, 0.5256], ["C", 0.5, 0.1667, 0.5256], ["C", 0.6667, 0.5, 0.5256], ["C", 0.8333, 0.8333, 0.5256], ["C", 0.6667, 1.0, 0.5256], ["C", 0.8333, 0.3333, 0.5256], ["C", 0.0, 0.6667, 0.5256], ["C", 0.0, 0.1667, 0.5256], ["Si", 0.1667, 0.5, 0.4846], ["Si", 0.3333, 0.8333, 0.4846], ["Si", 0.1667, 1.0, 0.4846], ["Si", 0.3333, 0.3333, 0.4846], ["Si", 0.5, 0.6667, 0.4846], ["Si", 0.5, 0.1667, 0.4846], ["Si", 0.6667, 0.5, 0.4846], ["Si", 0.8333, 0.8333, 0.4846], ["Si", 0.6667, 1.0, 0.4846], ["Si", 0.8333, 0.3333, 0.4846], ["Si", 0.0, 0.6667, 0.4846], ["Si", 0.0, 0.1667, 0.4846], ["C", 0.1667, 0.6667, 0.471], ["C", 0.3333, 0.0, 0.471], ["C", 0.1667, 0.1667, 0.471], ["C", 0.3333, 0.5, 0.471], ["C", 0.5, 0.8333, 0.471], ["C", 0.5, 0.3333, 0.471], ["C", 0.6667, 0.6667, 0.471], ["C", 0.8333, 0.0, 0.471], ["C", 0.6667, 0.1667, 0.471], ["C", 0.8333, 0.5, 0.471], ["C", 0.0, 0.8333, 0.471], ["C", 0.0, 0.3333, 0.471], ["Si", 0.1667, 0.6667, 0.4301], ["Si", 0.3333, 0.0, 0.4301], ["Si", 0.1667, 0.1667, 0.4301], ["Si", 0.3333, 0.5, 0.4301], ["Si", 0.5, 0.8333, 0.4301], ["Si", 0.5, 0.3333, 0.4301], ["Si", 0.6667, 0.6667, 0.4301], ["Si", 0.8333, 0.0, 0.4301], ["Si", 0.6667, 0.1667, 0.4301], ["Si", 0.8333, 0.5, 0.4301], ["Si", 0.0, 0.8333, 0.4301], ["Si", 0.0, 0.3333, 0.4301], ["C", 1.0, 0.5, 0.4165], ["C", 0.1667, 0.8333, 0.4165], ["C", 0.0, 0.0, 0.4165], ["C", 0.1667, 0.3333, 0.4165], ["C", 0.3333, 0.6667, 0.4165], ["C", 0.3333, 0.1667, 0.4165], ["C", 0.5, 0.5, 0.4165], ["C", 0.6667, 0.8333, 0.4165], ["C", 0.5, 1.0, 0.4165], ["C", 0.6667, 0.3333, 0.4165], ["C", 0.8333, 0.6667, 0.4165], ["C", 0.8333, 0.1667, 0.4165], ["Si", 1.0, 0.5, 0.3755], ["Si", 0.1667, 0.8333, 0.3755], ["Si", 0.0, 0.0, 0.3755], ["Si", 0.1667, 0.3333, 0.3755], ["Si", 0.3333, 0.6667, 0.3755], ["Si", 0.3333, 0.1667, 0.3755], ["Si", 0.5, 0.5, 0.3755], ["Si", 0.6667, 0.8333, 0.3755], ["Si", 0.5, 1.0, 0.3755], ["Si", 0.6667, 0.3333, 0.3755], ["Si", 0.8333, 0.6667, 0.3755], ["Si", 0.8333, 0.1667, 0.3755], ["C", 0.1667, 0.6667, 0.3619], ["C", 0.3333, 0.0, 0.3619], ["C", 0.1667, 0.1667, 0.3619], ["C", 0.3333, 0.5, 0.3619], ["C", 0.5, 0.8333, 0.3619], ["C", 0.5, 0.3333, 0.3619], ["C", 0.6667, 0.6667, 0.3619], ["C", 0.8333, 0.0, 0.3619], ["C", 0.6667, 0.1667, 0.3619], ["C", 0.8333, 0.5, 0.3619], ["C", 0.0, 0.8333, 0.3619], ["C", 0.0, 0.3333, 0.3619], ["H", 0.1667, 0.6667, 0.3387], ["H", 0.3333, 0.0, 0.3387], ["H", 0.1667, 0.1667, 0.3387], ["H", 0.3333, 0.5, 0.3387], ["H", 0.5, 0.8333, 0.3387], ["H", 0.5, 0.3333, 0.3387], ["H", 0.6667, 0.6667, 0.3387], ["H", 0.8333, 0.0, 0.3387], ["H", 0.6667, 0.1667, 0.3387], ["H", 0.8333, 0.5, 0.3387], ["H", 0.0, 0.8333, 0.3387], ["H", 0.0, 0.3333, 0.3387], ["Si", 0.0003, 0.5003, 0.0005], ["Si", 0.1682, 0.8353, 0.0002], ["Si", 0.9984, 0.0001, 0.0002], ["Si", 0.1679, 0.3334, 0.0002], ["Si", 0.3348, 0.6668, 0.9994], ["Si", 0.3327, 0.1655, 0.0013], ["Si", 0.5041, 0.4966, 0.9984], ["Si", 0.6685, 0.8354, 0.0002], ["Si", 0.4976, 0.0025, 0.999], ["Si", 0.6693, 0.3346, 0.0008], ["Si", 0.8353, 0.6666, 0.9991], ["Si", 0.8346, 0.1663, 0.001], ["C", 0.1683, 0.6679, 0.0133], ["C", 0.3332, 0.9998, 0.0143], ["C", 0.1658, 0.1665, 0.0133], ["C", 0.3373, 0.5003, 0.0126], ["C", 0.5003, 0.8353, 0.0122], ["C", 0.5005, 0.3317, 0.014], ["C", 0.6678, 0.6668, 0.0124], ["C", 0.8339, 0.0001, 0.0145], ["C", 0.6668, 0.1661, 0.0131], ["C", 0.8352, 0.5017, 0.0138], ["C", 0.0003, 0.8338, 0.0134], ["C", 0.0009, 0.3337, 0.0138], ["Si", 0.1669, 0.667, 0.0543], ["Si", 0.3334, 0.9997, 0.0548], ["Si", 0.1662, 0.1665, 0.0545], ["Si", 0.3345, 0.5001, 0.054], ["Si", 0.4997, 0.8337, 0.054], ["Si", 0.5, 0.3331, 0.0546], ["Si", 0.6667, 0.6664, 0.0539], ["Si", 0.8335, 0.9998, 0.0549], ["Si", 0.6662, 0.1662, 0.0543], ["Si", 0.8339, 0.5006, 0.0545], ["Si", 0.9998, 0.8332, 0.0544], ["Si", 0.0001, 0.3333, 0.0546], ["C", 0.1667, 0.5, 0.0681], ["C", 0.3333, 0.8333, 0.0681], ["C", 0.1667, 1.0, 0.0681], ["C", 0.3333, 0.3333, 0.0681], ["C", 0.5, 0.6667, 0.0681], ["C", 0.5, 0.1667, 0.0681], ["C", 0.6667, 0.5, 0.0681], ["C", 0.8333, 0.8333, 0.0681], ["C", 0.6667, 1.0, 0.0681], ["C", 0.8333, 0.3333, 0.0681], ["C", 0.0, 0.6667, 0.0681], ["C", 0.0, 0.1667, 0.0681], ["Si", 0.1667, 0.5, 0.1091], ["Si", 0.3333, 0.8333, 0.1091], ["Si", 0.1667, 1.0, 0.1091], ["Si", 0.3333, 0.3333, 0.1091], ["Si", 0.5, 0.6667, 0.1091], ["Si", 0.5, 0.1667, 0.1091], ["Si", 0.6667, 0.5, 0.1091], ["Si", 0.8333, 0.8333, 0.1091], ["Si", 0.6667, 1.0, 0.1091], ["Si", 0.8333, 0.3333, 0.1091], ["Si", 0.0, 0.6667, 0.1091], ["Si", 0.0, 0.1667, 0.1091], ["C", 0.1667, 0.6667, 0.1228], ["C", 0.3333, 0.0, 0.1228], ["C", 0.1667, 0.1667, 0.1228], ["C", 0.3333, 0.5, 0.1228], ["C", 0.5, 0.8333, 0.1228], ["C", 0.5, 0.3333, 0.1228], ["C", 0.6667, 0.6667, 0.1228], ["C", 0.8333, 0.0, 0.1228], ["C", 0.6667, 0.1667, 0.1228], ["C", 0.8333, 0.5, 0.1228], ["C", 0.0, 0.8333, 0.1228], ["C", 0.0, 0.3333, 0.1228], ["Si", 0.1667, 0.6667, 0.1637], ["Si", 0.3333, 0.0, 0.1637], ["Si", 0.1667, 0.1667, 0.1637], ["Si", 0.3333, 0.5, 0.1637], ["Si", 0.5, 0.8333, 0.1637], ["Si", 0.5, 0.3333, 0.1637], ["Si", 0.6667, 0.6667, 0.1637], ["Si", 0.8333, 0.0, 0.1637], ["Si", 0.6667, 0.1667, 0.1637], ["Si", 0.8333, 0.5, 0.1637], ["Si", 0.0, 0.8333, 0.1637], ["Si", 0.0, 0.3333, 0.1637], ["C", 1.0, 0.5, 0.1772], ["C", 0.1667, 0.8333, 0.1772], ["C", 0.0, 0.0, 0.1772], ["C", 0.1667, 0.3333, 0.1772], ["C", 0.3333, 0.6667, 0.1772], ["C", 0.3333, 0.1667, 0.1772], ["C", 0.5, 0.5, 0.1772], ["C", 0.6667, 0.8333, 0.1772], ["C", 0.5, 1.0, 0.1772], ["C", 0.6667, 0.3333, 0.1772], ["C", 0.8333, 0.6667, 0.1772], ["C", 0.8333, 0.1667, 0.1772], ["Si", 1.0, 0.5, 0.2182], ["Si", 0.1667, 0.8333, 0.2182], ["Si", 0.0, 0.0, 0.2182], ["Si", 0.1667, 0.3333, 0.2182], ["Si", 0.3333, 0.6667, 0.2182], ["Si", 0.3333, 0.1667, 0.2182], ["Si", 0.5, 0.5, 0.2182], ["Si", 0.6667, 0.8333, 0.2182], ["Si", 0.5, 1.0, 0.2182], ["Si", 0.6667, 0.3333, 0.2182], ["Si", 0.8333, 0.6667, 0.2182], ["Si", 0.8333, 0.1667, 0.2182], ["C", 0.1667, 0.6667, 0.2319], ["C", 0.3333, 0.0, 0.2319], ["C", 0.1667, 0.1667, 0.2319], ["C", 0.3333, 0.5, 0.2319], ["C", 0.5, 0.8333, 0.2319], ["C", 0.5, 0.3333, 0.2319], ["C", 0.6667, 0.6667, 0.2319], ["C", 0.8333, 0.0, 0.2319], ["C", 0.6667, 0.1667, 0.2319], ["C", 0.8333, 0.5, 0.2319], ["C", 0.0, 0.8333, 0.2319], ["C", 0.0, 0.3333, 0.2319], ["H", 0.1667, 0.6667, 0.255], ["H", 0.3333, 0.0, 0.255], ["H", 0.1667, 0.1667, 0.255], ["H", 0.3333, 0.5, 0.255], ["H", 0.5, 0.8333, 0.255], ["H", 0.5, 0.3333, 0.255], ["H", 0.6667, 0.6667, 0.255], ["H", 0.8333, 0.0, 0.255], ["H", 0.6667, 0.1667, 0.255], ["H", 0.8333, 0.5, 0.255], ["H", 0.0, 0.8333, 0.255], ["H", 0.0, 0.3333, 0.255], ["O", 0.81, 0.2827, 0.6771], ["Nb", 0.0651, 0.0719, 0.844], ["Hf", 0.1641, 0.4962, 0.9439], ["O", 0.678, 0.3464, 0.9658], ["O", 0.9611, 0.5674, 0.758], ["O", 0.6727, 0.8246, 0.6295], ["Nb", 0.7546, 0.1824, 0.8379], ["O", 0.8024, 0.4625, 0.9127], ["O", 0.3819, 0.9229, 0.9038], ["O", 0.7815, 0.5973, 0.8603], ["O", 0.5249, 0.7392, 0.7922], ["O", 0.1716, 0.8169, 0.6303], ["O", 0.4933, 0.4849, 0.6297], ["O", 0.0832, 0.6705, 0.8576], ["Nb", 0.8266, 0.5828, 0.734], ["O", 0.1667, 0.3404, 0.9645], ["O", 0.9489, 0.1867, 0.9115], ["O", 0.8594, 0.8793, 0.9153], ["Nb", 0.3652, 0.2908, 0.6622], ["O", 0.1022, 0.1224, 0.8043], ["Hf", 0.859, 0.8801, 0.6586], ["O", 0.4303, 0.7438, 0.6832], ["Hf", 0.5433, 0.9354, 0.8771], ["O", 0.69, 0.7181, 0.6799], ["O", 0.8463, 0.6701, 0.9632], ["O", 0.8094, 0.1652, 0.6297], ["O", 0.0156, 0.8471, 0.6771], ["O", 0.0161, 0.7927, 0.7308], ["Hf", 0.7391, 0.7444, 0.8818], ["O", 0.5784, 0.7696, 0.8722], ["O", 0.6758, 0.4111, 0.7494], ["O", 0.666, 0.9876, 0.9141], ["O", 0.9927, 0.9994, 0.6272], ["O", 0.0128, 0.7278, 0.9036], ["O", 0.0918, 0.3804, 0.6949], ["O", 0.1676, 0.8479, 0.9645], ["O", 0.1651, 0.6586, 0.6761], ["O", 0.1929, 0.9907, 0.9157], ["O", 0.5845, 0.865, 0.7351], ["O", 0.143, 0.4839, 0.9002], ["Hf", 0.5822, 0.2244, 0.7713], ["Hf", 0.2617, 0.5645, 0.7038], ["O", 0.3261, 0.1538, 0.9658], ["Nb", 0.0334, 0.3029, 0.8813], ["O", 0.9066, 0.0588, 0.679], ["Hf", 0.2028, 0.8607, 0.8775], ["Nb", 0.6353, 0.4391, 0.9343], ["O", 0.1459, 0.3158, 0.6319], ["O", 0.5438, 0.0136, 0.6797], ["O", 0.1196, 0.0825, 0.739], ["O", 0.374, 0.4666, 0.6789], ["Nb", 0.6426, 0.1915, 0.6576], ["O", 0.8353, 0.1541, 0.9655], ["Nb", 0.1456, 0.9643, 0.7084], ["Hf", 0.3453, 0.8412, 0.6563], ["O", 0.9011, 0.907, 0.855], ["Nb", 0.3749, 0.065, 0.936], ["O", 0.3312, 0.1796, 0.6281], ["Hf", 0.9797, 0.2512, 0.6628], ["Hf", 0.1485, 0.7518, 0.7613], ["O", 0.8545, 0.5562, 0.6951], ["Nb", 0.1987, 0.0741, 0.7744], ["O", 0.4741, 0.9964, 0.7885], ["Hf", 0.5198, 0.6531, 0.6568], ["O", 0.6819, 0.855, 0.9647], ["O", 0.7263, 0.6858, 0.7472], ["O", 0.2197, 0.1521, 0.6846], ["O", 0.3986, 0.5574, 0.7366], ["O", 0.0105, 0.5001, 0.9649], ["O", 0.3619, 0.6874, 0.6293], ["O", 0.2917, 0.9367, 0.69], ["Nb", 0.4306, 0.839, 0.8096], ["O", 0.2753, 0.7251, 0.7325], ["O", 0.638, 0.1545, 0.8694], ["O", 0.6408, 0.9811, 0.8326], ["O", 0.3667, 0.8577, 0.8492], ["O", 0.2502, 0.7139, 0.7951], ["O", 0.9296, 0.1717, 0.8452], ["O", 0.4951, 0.009, 0.6281], ["O", 0.9039, 0.3736, 0.8632], ["Nb", 0.561, 0.7044, 0.7532], ["O", 0.3938, 0.2126, 0.78], ["O", 0.3244, 0.6565, 0.9637], ["O", 0.7201, 0.2614, 0.8051], ["O", 0.6381, 0.5847, 0.9109], ["O", 0.1635, 0.2416, 0.8691], ["O", 0.127, 0.8908, 0.789], ["O", 0.5843, 0.1269, 0.7367], ["O", 0.663, 0.3215, 0.627], ["O", 0.5183, 0.2686, 0.6748], ["Hf", 0.0042, 0.8367, 0.9394], ["O", 0.9851, 0.9921, 0.9642], ["O", 0.4805, 0.0136, 0.9634], ["Nb", 0.8043, 0.0051, 0.9388], ["Nb", 0.907, 0.5507, 0.8772], ["O", 0.8535, 0.6819, 0.6306], ["O", 0.1949, 0.0079, 0.8527], ["O", 0.5218, 0.4827, 0.9634], ["Hf", 0.9842, 0.6405, 0.6594], ["Hf", 0.4528, 0.9413, 0.72], ["O", 0.4956, 0.248, 0.9191], ["O", 0.9863, 0.4985, 0.6304], ["O", 0.2821, 0.9714, 0.7421]]}, "definitions": "The barrier for holes is the channel's valence edge less the insulator's, and that for electrons is the insulator's conduction edge less the channel's. By our own rule, the glass's valence edge passes over one filled level for every 20 anions, which in oxides usually puts it 0.2 to 0.7 eV under the highest, and with nitrogen can put it further. Its conduction edge passes over up to as many empty levels that are spread over fewer than ten atoms.", "run_times": ["r²SCAN and HSE06 on the channel's crystal (8 atoms): 8 s on 16 vCPUs (Intel Xeon).", "melt, quench and vibrations of the glass with PET-MAD, 6 runs (104 atoms): 812 to 905 s each on 4 vCPUs (Intel Xeon).", "r²SCAN relaxation of the glass in the DFT code, 6 runs (104 atoms): 256 to 833 s each on 16 vCPUs (AMD EPYC, Intel Xeon).", "levels of the glass in the DFT code, once with HSE06 and twice with dielectric-dependent PBE0, 6 runs (104 atoms): 394 to 778 s each on 16 vCPUs (AMD EPYC, Intel Xeon).", "melt and quench of the insulator on the channel with PET-MAD, 10 runs (271 atoms): 576 to 1,947 s each on 16 vCPUs (AMD EPYC, Intel Xeon).", "r²SCAN relaxation of the stack in the DFT code, 10 runs (367 atoms): 253 to 1,104 s each on 16 vCPUs (AMD EPYC, Intel Xeon)."]}